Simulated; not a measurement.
{"formula": "K3CaHP2O8", "space_group": "C2/m", "property": "quasiparticle band gap", "method": {"name": "G₀W₀ from r²SCAN, without phonons or spin–orbit coupling", "program": "dft", "known_error": "In our tests on 11 crystals to which it gave over 7 eV, G₀W₀ from r²SCAN missed the measured band gap by 0.45 eV on average and by up to 0.9, and was too wide in all five oxides and too narrow in three of four fluorides."}, "notes": ["Excitons absorb light below this gap: by some tens of meV in a covalent semiconductor, by up to several tenths of an eV in an oxide, and by 1 to 4 eV where molecular ions or separate groups, such as NO₂⁻ or VO₄³⁻, hold them.", "The DFT code gives the quasiparticle levels, and our own scripts extrapolate them in plane waves and k-points and interpolate them onto a denser mesh of k-points.", "Coordinates of k are in the reciprocal axes of the conventional cell."], "caution": "Some of these results are doubtful; see the notes after them.", "values": {"band_gap_eV": 8.48, "gap_type": "direct, or nearly so", "valence_top_at": "Γ", "conduction_bottom_at": "Γ", "least_direct_gap_eV": 8.48, "numerical_error_eV": 0.09, "quasiparticle_weight_at_valence_top": 0.81, "quasiparticle_weight_at_conduction_bottom": 0.88, "gap_between_the_same_states_in_r²SCAN_eV": 5.85, "gap_between_the_same_states_with_bare_exchange_eV": 15.2}, "structure": {"cell": {"a": 9.881, "b": 5.725, "c": 7.398, "beta": 94.57}, "sites": [["K", "2a", 0, 0, 0], ["K", "4i", 0.331, 0, 0.3125], ["Ca", "2c", 0, 0, 0.5], ["H", "2b", 0, 0.5, 0], ["P", "4i", 0.3396, 0, 0.7529], ["O", "4i", 0.1847, 0, 0.7204], ["O", "4i", 0.3789, 0, 0.9627], ["O", "8j", 0.099, 0.2801, 0.3281]], "relaxed_in": "r²SCAN", "starting_structure": "a calculated one from the Materials Project"}, "ground_state": {"method": "r²SCAN", "program": "dft", "energy_above_hull_meV_per_atom": 0, "band_gap_eV": 5.85, "magnetic_order": "none"}, "notes_on_the_results": {"notes": ["Other k-points, in another valley or along a flat band, lie so near an edge in energy that whether the gap is direct is too close to tell. Taken at face value, the valence band is about as high at the zone-boundary point k = (0, 0, 0.5) as at Γ.", "On 32 k-points, with the screening and the empty bands cut off at 100 eV, G₀W₀'s gap is an unconverged 7.85 eV. Extrapolating the mesh, from 16 and 32 points, changes that by −0.01 eV. Extrapolating the basis, by runs with harder PAW files and cutoffs of up to 260 eV on a coarser mesh, and by a remainder that is fitted to higher cutoffs in small cells, changes it by +0.64 eV. The numerical error is about ±0.09 eV, mostly from the basis.", "Leaving out phonons usually makes so wide a gap wider than the real one, but G₀W₀ itself can fall short here, and the two errors then partly cancel: against measured gaps with the phonons' narrowing removed, G₀W₀ from r²SCAN was 0.3 eV too narrow in MgO and 0.9 in LiF."]}, "run_times": {"this_property": ["G₀W₀@r²SCAN quasiparticle energies with their ground state, 4 runs (15 atoms): from 13 s (6 k-points, 522 bands, 100 eV screening cutoff) to 46 s (6 k-points, 1,052 bands, 165 eV screening cutoff) on 4 vCPUs, summing to 2.0 min.", "G₀W₀@r²SCAN quasiparticle energies with their ground state, 2 runs (15 atoms): 13 s (32 k-points, 522 bands, 100 eV screening cutoff) and 42 s (6 k-points, 2,034 bands, 260 eV screening cutoff) on 16 vCPUs.", "r²SCAN single point with band energies (15 atoms, 48 k-points, bands at 13 k-points): 13 s on 4 vCPUs (Intel Xeon).", "Together these used 24 vCPU-minutes."]}}